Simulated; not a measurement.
{"film": "amorphous In–Ga oxide (In:Ga = 1:5)", "defect": "one added H", "method": "Plane-wave PAW DFT in VASP 6.6.1, with the potentials In_d, Ga_d_GW, Zn, O and H, at 450 eV, in a periodic amorphous cell of about 72 metal atoms, made self-consistent at the one k-point (¼, ¼, ¼). Each run begins with a rough one in PBEsol, which in a charged cell gives a BRMIX warning, as it starts from neutral atoms. Every run is a single point at a structure that r²SCAN relaxed in our DFT code, in a cell that a learned potential had quenched. A defect's structure is a minimum from a search about one site. It needn't be the lowest there, nor its charge the stable one. The cell has one defect for about 100 O, and a uniform background cancels any charge. Its O are matched to the perfect film's by the least movement, which also names any vacant site, and a distance from the defect is from the nearest of that site and its H. r²SCAN and LAK are meta-GGAs, and HSE06 is a screened hybrid. A shift is a core electron's binding energy, as XPS sees it, less its element's mean in the perfect cell. An initial-state shift has no hole, and is that of the depth of r²SCAN's 1s level, for the metals too. A shift with the hole comes from the cost in total energy of taking an electron from one atom's O 1s, In 3d, Ga 2p or Zn 2p shell and out of the cell, while the valence electrons relax, without spin, and the atoms and the other core electrons are held. That cost less the 1s level's depth is set against its mean over eight O, or two atoms of that metal, drawn at random from the perfect cell, and the difference is added to the initial-state shift. A defect's cell is aligned with the perfect one on the levels of the half of the atoms that lie furthest from the defect. The atoms described are any hydroxyl's O, the nearest metal to any H on metal and, where electrons are trapped, the nearby metal or pair of metals whose spheres gain most s electrons in r²SCAN. Beside an H, those must also match the metals that hold the electrons in our DFT code. If that leaves no O or no metal, the most changed one is added, which is that within 4 Å whose 1s level the defect moves most, up or down. In, Ga and Zn count as bonded to O within 2.65, 2.35 and 2.5 Å, and to H within 2.45, 2.2 and 2.25, and H to O within 1.3.", "film's_making": "The film is modelled by 8 cubic, periodic and stoichiometric cells of 180 atoms, with no surface and no hydrogen of their own. A learned potential cooled each from a melt, at 10 K/ps from 1,900 to 700 K, at no pressure. r²SCAN relaxed the cells to zero pressure, though a cube keeps a shear stress of about 1 GPa, and aged them: it put a vacancy (neutral, and +2) or a proton at each O, or a hydride beside each metal atom, relaxed, undid that and relaxed again, and kept any form that was over 0.04 eV lower with no O–O or metal–metal bond. A wider search can still find lower ones. A sputtered or ALD film isn't made so, and its structure may differ.", "known_errors": "An initial-state shift can have the wrong sign beside a defect: in our first 450 or so defects, r²SCAN's hole added 0.4 to 1.0 eV at a hydroxyl, and took 0.3 to 1.0 eV from a metal with trapped electrons, 0.2 ± 0.1 from a hydride's metal and 0.1 ± 0.2 from an O beside a vacancy. Beside a charged defect that was alone, with no free carriers, the shifts would be roughly 0.2 eV higher for each positive charge and lower for each negative one, which can be 100% of them, and that isn't added. The few drawn atoms leave the zero of the shifts with a hole unsure by about 0.04 eV, or 8% of a shift of 0.5 eV. In five defects' cells, a cutoff of 600 eV or four k-points moved r²SCAN's shifts by at most 0.01 eV, or 2% of their mean size. Between gases, such shifts were within about 5% of those of PySCF with all electrons, though each metal had only two or three gases. No larger cell was tried, and no second code has repeated a film.", "lab_check": "Against hydroxyls' measured O 1s shifts in eight crystalline hydroxides and oxyhydroxides, r²SCAN's were 14% (0.16 eV) off on average, mostly too small, which passes our bar of 25%. LAK's and HSE06's were 12% off. In amorphous InGaZnO₄, ZnGa₂O₄ and ZnAl₂O₄, seven separations of O 1s from a metal's line, less the same in that metal's own oxide, were 92% (0.23 eV) off in r²SCAN, which misses that bar, though the sources themselves scatter by 0.1 to 0.3 eV. The shifts of metal–metal bonds in GaSe and InSe had the right sign and were 33% too small, but are too few for a test. No shift at a vacancy or a hydride was checked.", "series": "XPS shifts: added H atoms in amorphous In–Ga oxide (In:Ga = 1:5)", "cell": {"name": "cell 3, site 151", "atoms_with_no_defect": "In12 Ga60 O108", "side_Å": 13.06, "film's_density_g/cm³": 5.5}, "charge": "−1", "hydrogen_is": "a hydroxyl", "atoms_within_4_Å_of_the_defect_or_described_below,_by_their_numbers_in_this_cell,_xyz_in_Å": "H 180: 0.00 0.00 0.00; O 127: 0.66 0.17 -0.71; O 151: -0.06 0.26 1.75; Ga 29: 1.71 1.03 1.36; O 144: -1.43 1.53 -1.26; Ga 55: 0.46 2.11 -1.21; In 5: 1.17 -1.67 -1.60; O 92: -0.93 -1.53 -2.07; O 116: 0.88 2.59 0.53; Ga 61: -1.65 0.14 -2.48; Ga 33: -1.37 1.45 2.31; O 150: 1.48 -2.88 0.14; O 163: -0.99 -2.48 2.04; Ga 53: -0.59 -1.08 3.14; Ga 68: 3.51 0.13 -0.09; Ga 27: -2.84 2.14 -0.26; O 100: 3.06 -0.47 -1.83; O 86: 1.60 1.83 -2.69; O 155: -3.05 1.40 1.46; Ga 40: -0.01 -3.61 1.01; O 74: -3.58 -1.59 -0.33; O 147: -0.54 0.75 -3.87", "about_this_form": ["Its H is bonded as at charge +1, and metals nearby trap the two further electrons. Except in Ga-rich films with no In, such forms nearly always lie over their site's form at +1 in HSE06, even with the Fermi level at the conduction edge."], "atoms": [{"line": "O 1s of atom 127", "is": "a hydroxyl's O", "neighbours_(and_how_many_O_each_metal_has)": "Ga at 2.02 Å (5 O), In at 2.11 Å (5 O); H at 0.979 Å", "from_the_defect_Å": 0.98, "in_the_perfect_film": "Ga at 1.81 Å (4 O), Ga at 1.85 Å (4 O), In at 2.30 Å (5 O)", "moved_from_there_Å": 1.62, "initial-state_shift_in_r²SCAN_eV": 0.1, "of_which_the_change_from_the_perfect_film_eV": -0.15, "shift_with_the_hole_eV": {"r²SCAN": 0.48, "LAK": 0.56, "HSE06": 0.49}}, {"line": "Ga 2p of atom 29", "is": "a metal with a share of the trapped electrons", "neighbours": "O at 1.90, 1.96 and 1.96 Å; nearest metal Ga at 2.48 Å", "from_the_defect_Å": 2.41, "in_the_perfect_film": "O at 1.81, 1.83, 1.84 and 1.90 Å; nearest metal Ga at 3.04 Å", "moved_from_there_Å": 0.4, "s_electrons_gained_in_r²SCAN": 0.1, "initial-state_shift_in_r²SCAN_eV": 0.05, "of_which_the_change_from_the_perfect_film_eV": -0.1, "shift_with_the_hole_eV": {"r²SCAN": -0.28, "LAK": -0.3, "HSE06": -0.32}}, {"line": "Ga 2p of atom 68", "is": "a metal with a share of the trapped electrons", "neighbours": "O at 1.86, 1.90 and 1.98 Å; nearest metal Ga at 2.48 Å", "from_the_defect_Å": 3.52, "in_the_perfect_film": "O at 1.81, 1.84, 1.85 and 1.90 Å; nearest metal Ga at 2.76 Å", "moved_from_there_Å": 0.55, "s_electrons_gained_in_r²SCAN": 0.08, "initial-state_shift_in_r²SCAN_eV": -0.12, "of_which_the_change_from_the_perfect_film_eV": -0.09, "shift_with_the_hole_eV": {"r²SCAN": -0.44, "LAK": -0.49, "HSE06": -0.48}}], "other_atoms_within_4_Å": {"columns": "the atom (and its neighbours), its distance from the defect in Å, its initial-state shift in r²SCAN, and the change in that from the perfect film, in eV", "rows": ["O 151 (Ga3) 1.77 -0.01 -0.03", "O 144 (Ga3) 2.44 0.54 -0.40", "Ga 55 (5 O, was 4 O) 2.48 0.17 -0.39", "In 5 (5 O) 2.59 0.30 -0.21", "O 92 (In2Ga) 2.74 -0.14 -0.13", "O 116 (Ga3) 2.79 0.15 -0.47", "Ga 61 (4 O) 2.98 0.20 -0.04", "Ga 33 (4 O) 3.05 0.14 0.09", "O 150 (InGa2) 3.24 0.46 0.09", "O 163 (Ga3) 3.36 -0.14 0.05", "Ga 53 (5 O) 3.38 -0.22 0.02", "Ga 27 (4 O) 3.57 0.18 -0.21", "O 100 (InGa2) 3.60 -0.07 -0.25", "O 86 (Ga3) 3.62 -0.55 -0.38", "O 155 (Ga3) 3.66 0.80 -0.02", "Ga 40 (4 O) 3.75 -0.15 0.05", "O 74 (InGa2) 3.93 -0.04 0.00", "O 147 (Ga3) 3.98 0.32 -0.04"]}, "initial-state_shifts_in_r²SCAN_of_the_cell's_107_O_other_than_a_hydroxyl's": {"mean_change_from_the_perfect_film_of_the_11_within_4_Å_eV": -0.14, "greatest_eV": {"here": 0.8, "at_the_same_sites_in_the_perfect_film": 0.94}, "number_over_+0.8_eV": {"here": 0, "at_the_same_sites_in_the_perfect_film": 2}}, "rough_addition_to_the_shifts_beside_the_defect_if_it_were_alone,_with_no_background_or_free_carriers,_as_a_point_charge_in_the_film's_calculated_static_permittivity_eV": -0.22, "mean_seconds_for_one_hole_on_16_vCPUs,_with_the_last_two_starting_from_r²SCAN's_orbitals": {"the start in PBEsol": 244, "r²SCAN": 313, "LAK": 391, "HSE06": 2350}, "run_times": ["r²SCAN ground state, with core levels and field gradients, in VASP, 2 runs (180 to 181 atoms): 642 to 1,047 s each on 16 vCPUs (AMD EPYC, Intel Xeon).", "single points with a core hole in r²SCAN, then LAK, then HSE06, in VASP, 3 runs (181 atoms): 2,836 to 3,545 s each on 16 vCPUs (AMD EPYC, Intel Xeon).", "LAK ground state, with core levels and field gradients, in VASP (181 atoms): 898 s on 16 vCPUs (AMD EPYC).", "HSE06 ground state, with core levels and field gradients, in VASP (181 atoms): 3,060 s on 16 vCPUs (Intel Xeon)."]}